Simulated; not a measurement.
{"formula": "KH3Se2O6", "space_group": "Pbcn", "property": "relaxed structure and ground state", "method": {"name": "RPBE", "program": "dft", "in_general": "The crystal is relaxed with density functional theory in a plane-wave PAW code, using RPBE, a GGA functional, with spin. DFT starts from a learned potential's guess (PET-MAD or PET-OMat) where that lies near the starting structure, and from the starting structure too where the guess goes far. A few collinear magnetic orders are tried wherever a moment survives, and the relaxation keeps the starting symmetry unless such an order lowers it. All this is at 0 K, for perfectly ordered crystals, without zero-point energy, spin–orbit coupling, a Hubbard U or long-range dispersion forces.", "caveats": ["In the real crystal, the H of each of the shortest hydrogen bonds lies in one of two places at random. Here it lies midway between them."]}, "caution": "Some of these results are doubtful; see the notes after them.", "structure": {"cell": {"a": 17.577, "b": 6.917, "c": 6.907}, "sites": [["K", "4c", 0, 0.2002, 0.25], ["H", "4c", 0, 0.6337, 0.25], ["H", "8d", 0.1564, 0.0644, 0.5423], ["Se", "8d", 0.1385, 0.2837, 0.7967], ["O", "8d", 0.0615, 0.381, 0.6685], ["O", "8d", 0.0981, 0.1018, 0.9233], ["O", "8d", 0.1893, 0.1666, 0.603]], "relaxed_in": "RPBE", "starting_structure": "a calculated one from the Materials Project", "before_relaxation": {"space_group": "Pbcn", "cell": {"a": 16.252, "b": 6.403, "c": 6.478}, "sites": [["K", "4c", 0, 0.1886, 0.25], ["H", "4c", 0, 0.6233, 0.25], ["H", "8d", 0.172, 0.0585, 0.531], ["Se", "8d", 0.1502, 0.308, 0.7908], ["O", "8d", 0.0634, 0.3866, 0.6491], ["O", "8d", 0.1112, 0.1091, 0.9328], ["O", "8d", 0.2069, 0.1785, 0.5914]]}}, "values": {"volume_Å3_per_atom": 17.49, "density_g_per_cm3": 2.34, "formation_energy_eV_per_atom": -0.943, "band_gap_eV": 4.85, "least_direct_gap_eV": 4.85, "magnetic_order": "none"}, "notes_on_the_results": {"notes": ["Relaxed KH₃Se₂O₆: space group Pbcn, 48 atoms in the primitive cell, 17.49 Å³ per atom, 2.34 g/cm³", "Neighbours: K has 8 O at 2.92 to 3.33 Å. H1 has 2 O at 1.22 Å (170° apart). H2 has 1 O at 1.00 Å, and faces 1 O at 1.75 Å (O–H···O 176°). Se has 3 O (1 at 1.69, 1 at 1.75 and 1 at 1.80 Å) [SeO₃ trigonal pyramid]. O1 has 1 H at 1.22 Å, 1 Se at 1.75 Å and 2 K at 3.14 and 3.33 Å. O2 has 1 Se at 1.69 Å and 2 K at 2.92 and 2.96 Å. O3 has 1 H at 1.00 Å and 1 Se at 1.80 Å.", "The strongest bonds, judged by their lengths, form layers, and the shortest contact between those is Se–O at 3.71 Å.", "Formation energy: −0.943 eV per atom, from bcc K (space group Im-3m), H₂ molecules, trigonal Se (space group P3_121) and O₂ molecules.", "Magnetism: no moments survive from a start with parallel spins.", "Band gap (RPBE): 4.85 eV, direct, at Γ."], "on_the_method": {"caveats": ["Its layers, chains or molecules are all but unbound in this functional, so its volume probably depends on where the relaxation stopped."]}}, "run_times": {"this_calculation": ["The learned potential PET-MAD, first guess at the structure, which DFT may not use (48 atoms): 16 s on 4 vCPUs (AMD EPYC).", "RPBE single point (48 atoms, 18 k-points, spin-polarised): 2.9 min on 4 vCPUs (Intel Xeon).", "RPBE relaxation, 3 runs (48 atoms): from 13 s (12 k-points, 2 steps) to 58 s (18 k-points, 15 steps) on 16 vCPUs, summing to 90 s.", "RPBE single point with band energies, 2 runs (48 atoms, 12 k-points): 13 s (bands at 16 k-points) and 39 s (bands at 33 k-points) on 16 vCPUs.", "Together these used 51 vCPU-minutes."]}}